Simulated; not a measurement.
{"formula": "LaEuI4", "space_group": "C2/c", "property": "relaxed structure and formation energy", "method": {"name": "r²SCAN+rVV10", "program": "dft", "known_error": "On compounds with a large volume per atom in our tests, it missed measured formation enthalpies by 0.06 eV per atom and volumes by 1.7% on average. Its competing phases and elements may have used any of our builds. Put on one zero, their energies agreed within 0.13 meV per atom in nine of ten, but about one magnetic run in fifty ended in another state."}, "notes": ["A learned potential took the relaxation's first steps, and DFT finished it. No distortion of lower symmetry was looked for, except any that an order of spins or orbitals brings, so the crystal may be unstable against one.", "The hull is built from a list of measured and predicted phases of these elements, in the same method. Most of those were relaxed by a learned potential and then loosely by DFT, which in a few left the potential's cell as it was.", "A label such as I1 counts that element's sites, in the structure's order.", "Our list of phases has no other structure of this formula, so none was compared.", "r²SCAN can make the volume of a compound of divalent Eu 5% too small.", "r²SCAN+rVV10 can choose the wrong magnetic order, or give one to a crystal that really has none."], "values": {"formation_energy_eV_per_atom": -1.757, "energy_above_hull_meV_per_atom": 0, "cohesive_energy_eV_per_atom": 3.83, "band_gap_eV": 0.42, "gap_is_direct": false, "least_direct_gap_eV": 0.44, "density_g_per_cm3": 5.79, "volume_Å3_per_atom": 38.19, "magnetic_order": "antiferromagnetic", "kind_of_order_is_decided_in_this_method": true, "net_moment_μB_per_formula_unit": 0.0, "dimensions_of_bonding": 3, "is_polar": false, "nearest_neighbours_Å": {"Eu–I": 3.29, "La–I": 3.29}, "neighbours": {"La": "8 I at 3.29 to 3.43 Å and 2 La at 3.73 Å [LaI₈ square antiprism]", "Eu": "8 I at 3.29 to 3.48 Å", "I1": "2 Eu at 3.36 and 3.44 Å and 2 La at 3.39 and 3.43 Å", "I2": "2 Eu at 3.29 and 3.48 Å and 2 La at 3.29 and 3.32 Å"}, "lowest_mixture_of_other_formulas": [{"formula": "EuI2", "space_group": "Pnma", "share_of_atoms": 0.5, "formation_energy_eV_per_atom": -1.856, "structure_is_from": "the Materials Project"}, {"formula": "LaI2", "space_group": "P6_3/mmc", "share_of_atoms": 0.5, "formation_energy_eV_per_atom": -1.654, "structure_is_by_analogy": true}], "energy_above_that_mixture_meV_per_atom": -2}, "measured": ["Measured at an unlisted temperature: a = 10.163 Å, b = 14.791 Å, c = 7.394 Å and β = 124.39° (Gerlitzki et al., Zeitschrift für anorganische und allgemeine Chemie 630, 2431, 2004; COD 1534549). The relaxed volume is 0.1% smaller. In the measured cell, the relaxed fractional coordinates put every atom within 0.05 Å of its measured place.", "Measured: volume 38.22 Å³/atom (diffraction)."], "structure": {"cell": {"a": 10.196, "b": 14.754, "c": 7.452, "beta": 125.15}, "sites": [["La", "4e", 0, 0.0003, 0.25], ["Eu", "4e", 0, 0.6348, 0.25], ["I", "8f", 0.1248, 0.1803, 0.0926], ["I", "8f", 0.1912, 0.4377, 0.2597]], "relaxed_in": "r²SCAN+rVV10", "before_relaxation": {"source": "a measured one from the Crystallography Open Database", "space_group": "C2/c", "cell": {"a": 10.163, "b": 14.791, "c": 7.394, "beta": 124.39}, "sites": [["La", "4e", 0, 0.0009, 0.25], ["Eu", "4e", 0, 0.6351, 0.25], ["I", "8f", 0.1221, 0.1776, 0.0904], ["I", "8f", 0.1951, 0.4372, 0.2641]]}}, "notes_on_the_results": {"notes": ["Through its 8 I, La shares faces with 2 La and 2 Eu, edges with 3 Eu, and corners with 4 Eu. Through its 8 I, Eu shares faces with 2 La, edges with 3 La and 4 Eu, and corners with 4 La.", "The formation energy is relative to double hcp La, distorted bcc Eu (antiferromagnetic in r²SCAN+rVV10) and solid I₂.", "The LaI₂ in the mixture lies 9 meV per atom below a measured form, which is in space group I4/mmm (COD 1529708).", "The relaxed crystal is itself among the listed phases, and the Materials Project or the COD lists a sample in its space group.", "Its gap is called direct or indirect in the zone of the magnetic cell, which is twice as large as the crystal's primitive cell and folds its bands. r²SCAN puts europium's filled 4f states too high, so the real gap may be much wider than r²SCAN's. The calculation leaves out spin–orbit coupling, which may narrow or close its gap. In our tests on 207 iodides, it took 0.2 eV off the gap in the median, and up to 0.5.", "Its bands and formation energy have no values with spin–orbit coupling, since the further runs for that didn't find the crystal's gap again, even without the coupling. In r²SCAN+rVV10 their gaps are 0.14 eV with it and 0.15 eV without it, on their own k-mesh."]}, "run_times": {"relaxation_and_ground_state": ["r²SCAN+rVV10 single point (12 atoms, 3×3×3 k-mesh, spin-polarised): 33 s on 4 vCPUs (AMD EPYC).", "r²SCAN+rVV10 single point, 14 runs (spin-polarised): from 15 s to 52 s (both of those: 24 atoms, 40 k-points, light settings) on 16 vCPUs (AMD EPYC), summing to 6.2 min.", "r²SCAN+rVV10 relaxation, 5 runs (spin-polarised): from 29 s (12 atoms, 40 k-points, 6 steps) to 2.8 min (24 atoms, 112 k-points, 4 steps) on 16 vCPUs (AMD EPYC), summing to 7.7 min.", "r²SCAN+rVV10 relaxation (24 atoms, 60 k-points, spin-polarised, 4 steps): 47 min on 32 vCPUs (AMD EPYC).", "r²SCAN+rVV10 single point with band energies, 4 runs (24 atoms, spin-polarised): from 68 s (18 k-points, bands at 16 k-points) to 5.4 min (60 k-points, bands at 121 k-points) on 16 vCPUs (AMD EPYC), summing to 15 min.", "r²SCAN+rVV10+SOC single point with band energies (24 atoms, 18 k-points, bands at 16 k-points): 28 min on 16 vCPUs (AMD EPYC).", "Together these used 40 vCPU-hours."]}}